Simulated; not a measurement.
{"formula": "AgPd2AuF8", "space_group": "P-1", "property": "dielectric response", "method": {"name": "PBEsol+U (U = 5 eV on Ag and 2.5 eV on Au) perturbation theory, at 0 K", "program": "dft", "known_error": "In our tests of PBEsol on magnetic insulators, nearly all with a U, the electronic permittivity was typically 17% above the measured one (17 crystals, whose mean errors ran from 5 to 40%), and the static one typically 15% off, mostly too high, and at worst by about 43% (19, many measured at room temperature), but no tested crystal was made of layers or chains or had a moment on a 4d or 5d metal."}, "notes": ["The values leave out spin–orbit coupling.", "The remaining notes are on the crystal's structure and ground state.", "Without a U, the gap in r²SCAN+rVV10 of a compound with moments on an open d shell can be several times too narrow.", "With spin–orbit coupling a gap in r²SCAN+rVV10 is usually too narrow, so it needn't be nearer the real one than the gap without.", "r²SCAN+rVV10 can choose the wrong magnetic order, or give one to a crystal that really has none."], "structure": {"cell": {"a": 4.093, "b": 4.944, "c": 8.215, "alpha": 87.7, "beta": 86.74, "gamma": 87.42}, "sites": [["Ag", "1a", 0, 0, 0], ["Pd", "2i", 0.4899, 0.5046, 0.2475], ["Au", "1b", 0, 0, 0.5], ["F", "2i", 0.1062, 0.7548, 0.2968], ["F", "2i", 0.1252, 0.7338, 0.8032], ["F", "2i", 0.3895, 0.2615, 0.4411], ["F", "2i", 0.4124, 0.2512, 0.9407]], "relaxed_in": "r²SCAN+rVV10", "starting_structure": "a calculated one from the Alexandria database"}, "values": {"static_permittivity": null, "electronic_permittivity": null, "ionic_permittivity": null, "refractive_index": null, "principal_refractive_indices": null, "birefringence": null, "reflectance_below_the_gap": null, "electronic_polarisability_Å3_per_formula_unit": null, "static_permittivity_tensor": null, "electronic_permittivity_tensor": null, "born_charges_e": null, "infrared_active_frequencies_cm-1": null, "permittivity_that_each_adds": null, "other_optical_frequencies_cm-1": null, "highest_polar_longitudinal_frequency_cm-1": null}, "ground_state": {"method": "r²SCAN+rVV10", "program": "dft", "energy_above_hull_meV_per_atom": 106, "magnetic_order": "antiferromagnetic"}, "notes_on_the_results": {"notes": ["No permittivity is given. In r²SCAN+rVV10 the gap is under 0.3 eV, so the crystal was relaxed again in PBEsol+U, with a U of 5 eV on Ag and 2.5 eV on Au. These results are for that crystal, and the structure that is given is the one from which it began. The new cell is 6.9% larger. In PBEsol+U the crystal has no gap, so it screens a steady field completely."]}, "run_times": {"this_property": ["PBEsol+U single point, 3 runs (24 atoms, spin-polarised): from 9 s (36 k-points) to 70 s (264 k-points) on 16 vCPUs (Intel Xeon), summing to 89 s.", "PBEsol+U single point, 2 runs (24 atoms, 16 k-points, spin-polarised, light settings): 13 to 14 s each on 4 vCPUs (Intel Xeon).", "PBEsol+U search for the lowest filling of the orbitals, 2 runs (24 atoms, 8 k-points, spin-polarised, light settings): 17 s to 2.5 min each on 4 vCPUs (Intel Xeon).", "PBEsol+U relaxation, 2 runs (24 atoms, spin-polarised): 68 s (108 k-points, 8 steps) and 2.7 min (120 k-points, 24 steps) on 16 vCPUs (Intel Xeon).", "PBEsol+U single point with band energies (24 atoms, 264 k-points, bands at 358 k-points, spin-polarised): 1.7 min on 16 vCPUs (Intel Xeon).", "Together these used 2.1 vCPU-hours."]}}